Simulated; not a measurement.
{"step": "Al(hfac)(CH3)2* → Al(CH3)2* + hfac*", "abbreviations": {"hfac": "hexafluoroacetylacetonate, C5HO2F6"}, "face": "Rh(211)", "about": "Part of a network of reactions for the thermal atomic layer deposition of Rh on itself. The slab was cut from the crystal at rev-vdW-DF2's lattice (a = 3.811 Å), and is 8.4 Å thick, with its lowest 50% of atoms held. It has (111) terraces three atoms wide, between (100) steps. In rev-vdW-DF2's tests of this slab with Cl, CO and an adatom, a finer k-mesh than the energies' moved an energy of adsorption by up to 0.02 eV (1.3%), a wider cell (where the site was the same) by 0.006 eV (0.4%), and more held layers by 0.03 eV (1.7%), where the percentages are of those energies' mean size. The clean slab has no moment in rev-vdW-DF2, but r²SCAN+rVV10 has a magnetic state that is 2 meV an atom lower, which isn't used.", "method": "Plane-wave PAW DFT in our DFT code. rev-vdW-DF2 made the structures and vibrations, from starts that learned potentials proposed, and r²SCAN+rVV10, optB88-vdW and RPBE are single points on those structures. optB88-vdW is close kin to rev-vdW-DF2, so their agreement shows little, and RPBE has no dispersion, so it binds large fragments too weakly. A star marks what is adsorbed. Each fragment is alone in its cell on a clean face, where a film that grows is crowded and rough. Energies are electronic, with no zero-point energy unless they say so. The slab is Rh120, with its lowest 60 atoms held, in a cell of 1.78 nm² by 27.5 Å, with a dipole correction. Its k-mesh is 2×2 shifted for structures and 2×2 shifted for energies, which are extrapolated from a Gaussian smearing of 0.2 eV. Each energy had a search for lower electronic states. rev-vdW-DF2's also tested for a magnet, and the other methods have spin only where it found one. Reactants and products are each at their lowest found, and apart, from runs that aren't among those timed here.", "search": "The learned potential PET-MAD began 64 scans, and refined the lowest. Another learned potential climbed from 32 copies of the lowest tops.", "known_errors": ["Against 9 binding energies of H, O and small molecules on Ru, Rh and Ir, derived from measurements, the mean absolute error was 0.33 eV (29% of the mean size) in rev-vdW-DF2, 0.49 (43%) in r²SCAN+rVV10, 0.33 (29%) in optB88-vdW and 0.29 (25%) in RPBE. In rev-vdW-DF2, all of them were too strong. RPBE's error is mostly that of NH₃ and two alkanes, which it binds too weakly or not at all. In rev-vdW-DF2, 7 differences between them of over 0.2 eV (0.61 on average) were 25% off, and 100% had the right sign. So rev-vdW-DF2 missed our pass mark (0.2 eV and 25%, with differences under 50% off and 85% right in sign). Trends between faces are barely tested. No measured case had a halogen, a precursor or a large ligand, or was on Mo or a compound.", "In all 26 whole reactions that were checked against tabulated enthalpies (of metal halides, carbonyls and RuO₄), all four methods put the way from the gaseous precursor to the film too far uphill, by a mean 1.6 to 1.9 eV a molecule (47% to 57% of the mean size). Their spread doesn't show this error, and how it's shared among the steps is unknown.", "A random 162 steps were searched again on PET-MAD alone, about three times as hard and from another seed. In rev-vdW-DF2 its top was over 0.1 eV lower (about 14% of a typical barrier) in 24, and that much higher in 11. Only 10 of the lower ones were converged saddles that lead to the products, and those were at most 0.5 eV lower.", "As a test of the program alone, VASP made r²SCAN+rVV10 single points on the same structures for 1099 steps of smaller fragments without spin. Its barriers differed from our DFT code's by a mean 0.004 eV (0.6% of their mean size), and by at most 0.03."], "outcome": "Its barrier is unknown, which doesn't show that the step is slow. DFT converged no saddle on the lowest proposed path, and gave no sound estimate of its top.", "reaction_energy_eV": {"rev-vdW-DF2": 0.2, "r²SCAN+rVV10": 0.14, "optB88-vdW": 0.29, "RPBE": 0.42, "range": "0.28 eV, 107% of their mean size (0.15 eV without RPBE)", "signs": "agree"}, "notes": ["Whatever has over nine atoms other than H is in a wider cell than the rest. Each energy is taken against its own cell's clean slab."], "run_times": ["a search for a fragment's poses with the learned potential PET-MAD (143 atoms): 1,756 s on 16 vCPUs (AMD EPYC).", "a search for a step's saddles with the learned potential PET-MAD (143 atoms): 6,006 s on 16 vCPUs (AMD EPYC).", "rev-vdW-DF2 search for a saddle and its ends in our DFT code, with the learned potential PET-MAD choosing the steps (143 atoms): 23,718 s on 16 vCPUs (AMD EPYC).", "rev-vdW-DF2 relaxation of a slab in our DFT code (120 atoms): 124 s on 16 vCPUs (AMD EPYC).", "rev-vdW-DF2 single point on a slab in our DFT code, with a search for lower electronic states, 2 runs (120 atoms): 92 to 717 s each on 16 vCPUs (AMD EPYC).", "r²SCAN+rVV10 single point on a slab in our DFT code, with a search for lower electronic states (120 atoms): 231 s on 16 vCPUs (AMD EPYC).", "optB88-vdW single point on a slab in our DFT code, with a search for lower electronic states (120 atoms): 150 s on 16 vCPUs (AMD EPYC).", "RPBE single point on a slab in our DFT code, with a search for lower electronic states (120 atoms): 76 s on 16 vCPUs (AMD EPYC).", "searches for saddles and their ends with a learned potential, and not DFT (143 atoms): 26 s on one shared H100.", "rev-vdW-DF2 relaxation of a held top in our DFT code, with the learned potential PET-MAD choosing the steps (143 atoms): 510 s on 16 vCPUs (Intel Xeon)."]}